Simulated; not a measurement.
{"formula": "La2SiO4(CN2)", "space_group": "P2_1/c", "property": "infrared spectrum", "method": {"name": "r²SCAN, from the harmonic vibrations at Γ and the Born charges", "program": "dft", "known_error": "In our tests of r²SCAN on 200 measured infrared and Raman lines of 41 crystals, half of the frequencies were within 1.6% and nine in ten within 7%, soft ones worst, but no intensity was compared with a measurement."}, "notes": ["By symmetry, the optical modes are 30Ag + 30Bg, seen in Raman spectra alone; and 29Au + 28Bu, seen in infrared spectra alone.", "Only a few kinds of bond are examined in naming a mode's motion, so it may also stretch others.", "The lines are at their harmonic, transverse frequencies. Stability away from Γ wasn't calculated. Intensities are areas, averaged over directions and for a mole of the formula as it's written. A relative one has the largest as 100, and is null where symmetry forbids the line. Brackets give the direction of the field that is absorbed. Only the main shares of the kinetic energy are given.", "The remaining notes are on the crystal's structure and ground state.", "The gap in r²SCAN is typically 20 to 30% too narrow, by our tests."], "values": {"infrared_active_lines": 57, "strongest_line_cm-1": 2042, "its_intensity_km_per_mol": 2471, "total_intensity_km_per_mol": 9496, "highest_polar_longitudinal_frequency_cm-1": 2098, "lines": [{"frequency_cm-1": 44, "symmetry": "Au (∥ b)", "relative_intensity": 0, "raman_active": false, "kinetic_energy": "La 69%, O 16%"}, {"frequency_cm-1": 55, "symmetry": "Ag", "relative_intensity": null, "raman_active": true, "kinetic_energy": "La 62%, O 25%"}, {"frequency_cm-1": 65, "symmetry": "Bg", "relative_intensity": null, "raman_active": true, "kinetic_energy": "La 69%, O 20%"}, {"frequency_cm-1": 65, "symmetry": "Au (∥ b)", "relative_intensity": 0, "raman_active": false, "kinetic_energy": "La 75%"}, {"frequency_cm-1": 71, "symmetry": "Ag", "relative_intensity": null, "raman_active": true, "kinetic_energy": "La 82%"}, {"frequency_cm-1": 78, "symmetry": "Ag", "relative_intensity": null, "raman_active": true, "kinetic_energy": "La 83%"}, {"frequency_cm-1": 85, "symmetry": "Au (∥ b)", "relative_intensity": 2, "raman_active": false, "kinetic_energy": "La 74%, O 18%"}, {"frequency_cm-1": 86, "symmetry": "Bg", "relative_intensity": null, "raman_active": true, "kinetic_energy": "La 82%"}, {"frequency_cm-1": 98, "symmetry": "Bu (⊥ b)", "relative_intensity": 1, "raman_active": false, "kinetic_energy": "La 66%, O 31%"}, {"frequency_cm-1": 101, "symmetry": "Bu (⊥ b)", "relative_intensity": 0, "raman_active": false, "kinetic_energy": "La 92%"}, {"frequency_cm-1": 104, "symmetry": "Ag", "relative_intensity": null, "raman_active": true, "kinetic_energy": "La 84%"}, {"frequency_cm-1": 104, "symmetry": "Bg", "relative_intensity": null, "raman_active": true, "kinetic_energy": "La 88%"}, {"frequency_cm-1": 113, "symmetry": "Au (∥ b)", "relative_intensity": 0, "raman_active": false, "kinetic_energy": "La 50%, O 39%", "motion": "stretches La–O"}, {"frequency_cm-1": 115, "symmetry": "Bg", "relative_intensity": null, "raman_active": true, "kinetic_energy": "La 92%"}, {"frequency_cm-1": 116, "symmetry": "Bu (⊥ b)", "relative_intensity": 1, "raman_active": false, "kinetic_energy": "La 77%"}, {"frequency_cm-1": 119, "symmetry": "Au (∥ b)", "relative_intensity": 0, "raman_active": false, "kinetic_energy": "La 82%, O 15%"}, {"frequency_cm-1": 125, "symmetry": "Ag", "relative_intensity": null, "raman_active": true, "kinetic_energy": "La 88%"}, {"frequency_cm-1": 131, "symmetry": "Bu (⊥ b)", "relative_intensity": 3, "raman_active": false, "kinetic_energy": "La 67%, O 25%"}, {"frequency_cm-1": 132, "symmetry": "Bg", "relative_intensity": null, "raman_active": true, "kinetic_energy": "La 76%"}, {"frequency_cm-1": 136, "symmetry": "Ag", "relative_intensity": null, "raman_active": true, "kinetic_energy": "La 78%"}, {"frequency_cm-1": 138, "symmetry": "Au (∥ b)", "relative_intensity": 5, "raman_active": false, "kinetic_energy": "La 65%, O 20%"}, {"frequency_cm-1": 138, "symmetry": "Bg", "relative_intensity": null, "raman_active": true, "kinetic_energy": "La 82%"}, {"frequency_cm-1": 151, "symmetry": "Bu (⊥ b)", "relative_intensity": 6, "raman_active": false, "kinetic_energy": "La 53%, O 28%"}, {"frequency_cm-1": 151, "symmetry": "Ag", "relative_intensity": null, "raman_active": true, "kinetic_energy": "O 54%, La 32%", "motion": "stretches La–O"}, {"frequency_cm-1": 160, "symmetry": "Bg", "relative_intensity": null, "raman_active": true, "kinetic_energy": "O 64%", "motion": "stretches La–O"}, {"frequency_cm-1": 165, "symmetry": "Ag", "relative_intensity": null, "raman_active": true, "kinetic_energy": "O 47%, La 22%"}, {"frequency_cm-1": 167, "symmetry": "Bu (⊥ b)", "relative_intensity": 6, "raman_active": false, "kinetic_energy": "N 37%, O 24%, La 21%"}, {"frequency_cm-1": 168, "symmetry": "Au (∥ b)", "relative_intensity": 0, "raman_active": false, "kinetic_energy": "O 34%, N 32%, La 20%"}, {"frequency_cm-1": 178, "symmetry": "Bg", "relative_intensity": null, "raman_active": true, "kinetic_energy": "O 38%, La 33%, N 19%"}, {"frequency_cm-1": 179, "symmetry": "Ag", "relative_intensity": null, "raman_active": true, "kinetic_energy": "N 45%, O 25%"}, {"frequency_cm-1": 184, "symmetry": "Ag", "relative_intensity": null, "raman_active": true, "kinetic_energy": "O 68%", "motion": "stretches La–O"}, {"frequency_cm-1": 188, "symmetry": "Au (∥ b)", "relative_intensity": 15, "raman_active": false, "kinetic_energy": "O 41%, N 23%, La 23%", "motion": "stretches La–O"}, {"frequency_cm-1": 190, "symmetry": "Bg", "relative_intensity": null, "raman_active": true, "kinetic_energy": "O 46%, La 19%, N 16%"}, {"frequency_cm-1": 192, "symmetry": "Bu (⊥ b)", "relative_intensity": 21, "raman_active": false, "kinetic_energy": "O 55%, La 23%", "motion": "stretches La–O"}, {"frequency_cm-1": 205, "symmetry": "Au (∥ b)", "relative_intensity": 3, "raman_active": false, "kinetic_energy": "O 50%, N 21%", "motion": "stretches La–O"}, {"frequency_cm-1": 207, "symmetry": "Bu (⊥ b)", "relative_intensity": 12, "raman_active": false, "kinetic_energy": "O 67%", "motion": "turns SiO₄ groups"}, {"frequency_cm-1": 211, "symmetry": "Au (∥ b)", "relative_intensity": 5, "raman_active": false, "kinetic_energy": "O 60%, La 22%", "motion": "stretches La–O"}, {"frequency_cm-1": 211, "symmetry": "Bg", "relative_intensity": null, "raman_active": true, "kinetic_energy": "N 43%, O 32%"}, {"frequency_cm-1": 214, "symmetry": "Ag", "relative_intensity": null, "raman_active": true, "kinetic_energy": "O 52%, Si 18%, La 16%", "motion": "shifts SiO₄ groups"}, {"frequency_cm-1": 225, "symmetry": "Bu (⊥ b)", "relative_intensity": 6, "raman_active": false, "kinetic_energy": "O 51%, N 19%", "motion": "stretches La–O"}, {"frequency_cm-1": 227, "symmetry": "Bu (⊥ b)", "relative_intensity": 0, "raman_active": false, "kinetic_energy": "N 48%, O 28%, C 15%"}, {"frequency_cm-1": 227, "symmetry": "Bg", "relative_intensity": null, "raman_active": true, "kinetic_energy": "O 56%, N 18%", "motion": "stretches La–O"}, {"frequency_cm-1": 228, "symmetry": "Au (∥ b)", "relative_intensity": 0, "raman_active": false, "kinetic_energy": "O 44%, N 25%, La 20%", "motion": "stretches La–O"}, {"frequency_cm-1": 237, "symmetry": "Bu (⊥ b)", "relative_intensity": 9, "raman_active": false, "kinetic_energy": "O 66%", "motion": "stretches La–O"}, {"frequency_cm-1": 239, "symmetry": "Ag", "relative_intensity": null, "raman_active": true, "kinetic_energy": "O 53%, N 21%", "motion": "stretches La–O"}, {"frequency_cm-1": 241, "symmetry": "Bg", "relative_intensity": null, "raman_active": true, "kinetic_energy": "N 55%, O 22%, C 17%", "motion": "shifts CN₂ groups"}, {"frequency_cm-1": 242, "symmetry": "Au (∥ b)", "relative_intensity": 0, "raman_active": false, "kinetic_energy": "N 46%, O 20%, C 19%", "motion": "shifts CN₂ groups"}, {"frequency_cm-1": 244, "symmetry": "Ag", "relative_intensity": null, "raman_active": true, "kinetic_energy": "N 47%, C 21%, O 16%", "motion": "shifts CN₂ groups"}, {"frequency_cm-1": 248, "symmetry": "Au (∥ b)", "relative_intensity": 0, "raman_active": false, "kinetic_energy": "N 56%, O 36%"}, {"frequency_cm-1": 255, "symmetry": "Bu (⊥ b)", "relative_intensity": 5, "raman_active": false, "kinetic_energy": "N 52%, O 27%"}, {"frequency_cm-1": 258, "symmetry": "Bg", "relative_intensity": null, "raman_active": true, "kinetic_energy": "O 54%, Si 20%, N 16%", "motion": "shifts SiO₄ groups"}, {"frequency_cm-1": 262, "symmetry": "Bg", "relative_intensity": null, "raman_active": true, "kinetic_energy": "N 49%, O 29%"}, {"frequency_cm-1": 263, "symmetry": "Bu (⊥ b)", "relative_intensity": 0, "raman_active": false, "kinetic_energy": "N 50%, O 24%, C 17%"}, {"frequency_cm-1": 266, "symmetry": "Ag", "relative_intensity": null, "raman_active": true, "kinetic_energy": "N 59%, C 20%", "motion": "shifts CN₂ groups"}, {"frequency_cm-1": 268, "symmetry": "Au (∥ b)", "relative_intensity": 3, "raman_active": false, "kinetic_energy": "O 44%, N 37%, C 15%"}, {"frequency_cm-1": 270, "symmetry": "Bg", "relative_intensity": null, "raman_active": true, "kinetic_energy": "O 75%", "motion": "stretches La–O"}, {"frequency_cm-1": 282, "symmetry": "Au (∥ b)", "relative_intensity": 0, "raman_active": false, "kinetic_energy": "O 56%, N 28%", "motion": "stretches La–O"}, {"frequency_cm-1": 287, "symmetry": "Ag", "relative_intensity": null, "raman_active": true, "kinetic_energy": "N 72%, O 22%", "motion": "turns CN₂ groups"}, {"frequency_cm-1": 297, "symmetry": "Bg", "relative_intensity": null, "raman_active": true, "kinetic_energy": "N 56%, O 27%"}, {"frequency_cm-1": 302, "symmetry": "Ag", "relative_intensity": null, "raman_active": true, "kinetic_energy": "O 80%", "motion": "turns SiO₄ groups"}, {"frequency_cm-1": 303, "symmetry": "Bu (⊥ b)", "relative_intensity": 1, "raman_active": false, "kinetic_energy": "N 74%, O 19%", "motion": "turns CN₂ groups"}, {"frequency_cm-1": 316, "symmetry": "Bu (⊥ b)", "relative_intensity": 1, "raman_active": false, "kinetic_energy": "N 42%, O 31%"}, {"frequency_cm-1": 321, "symmetry": "Ag", "relative_intensity": null, "raman_active": true, "kinetic_energy": "N 82%", "motion": "turns CN₂ groups"}, {"frequency_cm-1": 324, "symmetry": "Au (∥ b)", "relative_intensity": 0, "raman_active": false, "kinetic_energy": "N 82%, O 16%", "motion": "turns CN₂ groups"}, {"frequency_cm-1": 327, "symmetry": "Bg", "relative_intensity": null, "raman_active": true, "kinetic_energy": "N 73%, O 16%", "motion": "turns CN₂ groups"}, {"frequency_cm-1": 357, "symmetry": "Ag", "relative_intensity": null, "raman_active": true, "kinetic_energy": "O 96%", "motion": "bends SiO₄ groups"}, {"frequency_cm-1": 375, "symmetry": "Bg", "relative_intensity": null, "raman_active": true, "kinetic_energy": "O 84%", "motion": "bends SiO₄ groups"}, {"frequency_cm-1": 386, "symmetry": "Bu (⊥ b)", "relative_intensity": 0, "raman_active": false, "kinetic_energy": "O 86%", "motion": "bends SiO₄ groups"}, {"frequency_cm-1": 426, "symmetry": "Bg", "relative_intensity": null, "raman_active": true, "kinetic_energy": "O 87%", "motion": "bends SiO₄ groups"}, {"frequency_cm-1": 427, "symmetry": "Au (∥ b)", "relative_intensity": 0, "raman_active": false, "kinetic_energy": "O 84%", "motion": "bends SiO₄ groups"}, {"frequency_cm-1": 434, "symmetry": "Au (∥ b)", "relative_intensity": 0, "raman_active": false, "kinetic_energy": "O 88%", "motion": "bends SiO₄ groups"}, {"frequency_cm-1": 435, "symmetry": "Bu (⊥ b)", "relative_intensity": 0, "raman_active": false, "kinetic_energy": "O 91%", "motion": "bends SiO₄ groups"}, {"frequency_cm-1": 448, "symmetry": "Ag", "relative_intensity": null, "raman_active": true, "kinetic_energy": "O 87%", "motion": "bends SiO₄ groups"}, {"frequency_cm-1": 483, "symmetry": "Au (∥ b)", "relative_intensity": 5, "raman_active": false, "kinetic_energy": "O 72%, Si 25%", "motion": "bends SiO₄ groups"}, {"frequency_cm-1": 491, "symmetry": "Bu (⊥ b)", "relative_intensity": 9, "raman_active": false, "kinetic_energy": "O 73%, Si 26%", "motion": "bends SiO₄ groups"}, {"frequency_cm-1": 499, "symmetry": "Ag", "relative_intensity": null, "raman_active": true, "kinetic_energy": "O 77%, Si 20%", "motion": "bends SiO₄ groups"}, {"frequency_cm-1": 500, "symmetry": "Bu (⊥ b)", "relative_intensity": 6, "raman_active": false, "kinetic_energy": "O 77%, Si 20%", "motion": "bends SiO₄ groups"}, {"frequency_cm-1": 501, "symmetry": "Au (∥ b)", "relative_intensity": 2, "raman_active": false, "kinetic_energy": "O 77%, Si 21%", "motion": "bends SiO₄ groups"}, {"frequency_cm-1": 506, "symmetry": "Bg", "relative_intensity": null, "raman_active": true, "kinetic_energy": "O 81%, Si 17%", "motion": "bends SiO₄ groups"}, {"frequency_cm-1": 517, "symmetry": "Ag", "relative_intensity": null, "raman_active": true, "kinetic_energy": "O 82%, Si 17%", "motion": "bends SiO₄ groups"}, {"frequency_cm-1": 524, "symmetry": "Bg", "relative_intensity": null, "raman_active": true, "kinetic_energy": "O 78%, Si 19%", "motion": "bends SiO₄ groups"}, {"frequency_cm-1": 541, "symmetry": "Au (∥ b)", "relative_intensity": 3, "raman_active": false, "kinetic_energy": "O 72%, Si 27%", "motion": "bends SiO₄ groups"}, {"frequency_cm-1": 542, "symmetry": "Ag", "relative_intensity": null, "raman_active": true, "kinetic_energy": "O 76%, Si 23%", "motion": "bends SiO₄ groups"}, {"frequency_cm-1": 546, "symmetry": "Bu (⊥ b)", "relative_intensity": 4, "raman_active": false, "kinetic_energy": "O 80%, Si 19%", "motion": "bends SiO₄ groups"}, {"frequency_cm-1": 562, "symmetry": "Bg", "relative_intensity": null, "raman_active": true, "kinetic_energy": "O 78%, Si 20%", "motion": "bends SiO₄ groups"}, {"frequency_cm-1": 669, "symmetry": "Bg", "relative_intensity": null, "raman_active": true, "kinetic_energy": "C 68%, N 32%", "motion": "bends CN₂ groups"}, {"frequency_cm-1": 669, "symmetry": "Au (∥ b)", "relative_intensity": 0, "raman_active": false, "kinetic_energy": "C 68%, N 32%", "motion": "bends CN₂ groups"}, {"frequency_cm-1": 672, "symmetry": "Ag", "relative_intensity": null, "raman_active": true, "kinetic_energy": "C 68%, N 32%", "motion": "bends CN₂ groups"}, {"frequency_cm-1": 672, "symmetry": "Bu (⊥ b)", "relative_intensity": 3, "raman_active": false, "kinetic_energy": "C 68%, N 32%", "motion": "bends CN₂ groups"}, {"frequency_cm-1": 681, "symmetry": "Au (∥ b)", "relative_intensity": 3, "raman_active": false, "kinetic_energy": "C 68%, N 32%", "motion": "bends CN₂ groups"}, {"frequency_cm-1": 682, "symmetry": "Ag", "relative_intensity": null, "raman_active": true, "kinetic_energy": "C 68%, N 32%", "motion": "bends CN₂ groups"}, {"frequency_cm-1": 684, "symmetry": "Bu (⊥ b)", "relative_intensity": 2, "raman_active": false, "kinetic_energy": "C 66%, N 33%", "motion": "bends CN₂ groups"}, {"frequency_cm-1": 688, "symmetry": "Bg", "relative_intensity": null, "raman_active": true, "kinetic_energy": "C 65%, N 34%", "motion": "bends CN₂ groups"}, {"frequency_cm-1": 850, "symmetry": "Ag", "relative_intensity": null, "raman_active": true, "kinetic_energy": "O 97%", "motion": "stretches Si–O symmetrically"}, {"frequency_cm-1": 851, "symmetry": "Bg", "relative_intensity": null, "raman_active": true, "kinetic_energy": "O 97%", "motion": "stretches Si–O symmetrically"}, {"frequency_cm-1": 851, "symmetry": "Au (∥ b)", "relative_intensity": 0, "raman_active": false, "kinetic_energy": "O 97%", "motion": "stretches Si–O symmetrically"}, {"frequency_cm-1": 851, "symmetry": "Bu (⊥ b)", "relative_intensity": 0, "raman_active": false, "kinetic_energy": "O 97%", "motion": "stretches Si–O symmetrically"}, {"frequency_cm-1": 885, "symmetry": "Au (∥ b)", "relative_intensity": 6, "raman_active": false, "kinetic_energy": "O 59%, Si 41%", "motion": "stretches Si–O antisymmetrically"}, {"frequency_cm-1": 889, "symmetry": "Bu (⊥ b)", "relative_intensity": 28, "raman_active": false, "kinetic_energy": "O 59%, Si 40%", "motion": "stretches Si–O antisymmetrically"}, {"frequency_cm-1": 893, "symmetry": "Ag", "relative_intensity": null, "raman_active": true, "kinetic_energy": "O 58%, Si 41%", "motion": "stretches Si–O antisymmetrically"}, {"frequency_cm-1": 898, "symmetry": "Bg", "relative_intensity": null, "raman_active": true, "kinetic_energy": "O 58%, Si 42%", "motion": "stretches Si–O antisymmetrically"}, {"frequency_cm-1": 924, "symmetry": "Ag", "relative_intensity": null, "raman_active": true, "kinetic_energy": "O 55%, Si 45%", "motion": "stretches Si–O antisymmetrically"}, {"frequency_cm-1": 926, "symmetry": "Bu (⊥ b)", "relative_intensity": 24, "raman_active": false, "kinetic_energy": "O 55%, Si 45%", "motion": "stretches Si–O antisymmetrically"}, {"frequency_cm-1": 928, "symmetry": "Au (∥ b)", "relative_intensity": 6, "raman_active": false, "kinetic_energy": "O 56%, Si 43%", "motion": "stretches Si–O antisymmetrically"}, {"frequency_cm-1": 934, "symmetry": "Bg", "relative_intensity": null, "raman_active": true, "kinetic_energy": "O 55%, Si 45%", "motion": "stretches Si–O antisymmetrically"}, {"frequency_cm-1": 976, "symmetry": "Au (∥ b)", "relative_intensity": 16, "raman_active": false, "kinetic_energy": "O 55%, Si 44%", "motion": "stretches Si–O antisymmetrically"}, {"frequency_cm-1": 976, "symmetry": "Bg", "relative_intensity": null, "raman_active": true, "kinetic_energy": "O 56%, Si 44%", "motion": "stretches Si–O antisymmetrically"}, {"frequency_cm-1": 980, "symmetry": "Ag", "relative_intensity": null, "raman_active": true, "kinetic_energy": "O 56%, Si 44%", "motion": "stretches Si–O antisymmetrically"}, {"frequency_cm-1": 1003, "symmetry": "Bu (⊥ b)", "relative_intensity": 13, "raman_active": false, "kinetic_energy": "O 55%, Si 44%", "motion": "stretches Si–O antisymmetrically"}, {"frequency_cm-1": 1300, "symmetry": "Au (∥ b)", "relative_intensity": 0, "raman_active": false, "kinetic_energy": "N 100%", "motion": "stretches C–N symmetrically"}, {"frequency_cm-1": 1301, "symmetry": "Bu (⊥ b)", "relative_intensity": 0, "raman_active": false, "kinetic_energy": "N 100%", "motion": "stretches C–N symmetrically"}, {"frequency_cm-1": 1301, "symmetry": "Bg", "relative_intensity": null, "raman_active": true, "kinetic_energy": "N 100%", "motion": "stretches C–N symmetrically"}, {"frequency_cm-1": 1301, "symmetry": "Ag", "relative_intensity": null, "raman_active": true, "kinetic_energy": "N 100%", "motion": "stretches C–N symmetrically"}, {"frequency_cm-1": 2034, "symmetry": "Au (∥ b)", "relative_intensity": 45, "raman_active": false, "kinetic_energy": "C 72%, N 28%", "motion": "stretches C–N antisymmetrically"}, {"frequency_cm-1": 2034, "symmetry": "Ag", "relative_intensity": null, "raman_active": true, "kinetic_energy": "C 71%, N 29%", "motion": "stretches C–N antisymmetrically"}, {"frequency_cm-1": 2042, "symmetry": "Bu (⊥ b)", "relative_intensity": 100, "raman_active": false, "kinetic_energy": "C 71%, N 29%", "motion": "stretches C–N antisymmetrically"}, {"frequency_cm-1": 2067, "symmetry": "Bg", "relative_intensity": null, "raman_active": true, "kinetic_energy": "C 71%, N 29%", "motion": "stretches C–N antisymmetrically"}]}, "structure": {"cell": {"a": 6.521, "b": 12.83, "c": 6.663, "beta": 105.29}, "sites": [["La", "4e", 0.0296, 0.1455, 0.3288], ["La", "4e", 0.4128, 0.5987, 0.7188], ["Si", "4e", 0.0919, 0.0994, 0.811], ["C", "4e", 0.4736, 0.6524, 0.2337], ["O", "4e", 0.0246, 0.6656, 0.5425], ["O", "4e", 0.1062, 0.5517, 0.8704], ["O", "4e", 0.222, 0.18, 0.7022], ["O", "4e", 0.2536, 0.007, 0.9122], ["N", "4e", 0.3708, 0.7048, 0.3266], ["N", "4e", 0.4261, 0.0982, 0.3593]], "relaxed_in": "r²SCAN", "starting_structure": "a calculated one from the Materials Project"}, "ground_state": {"method": "r²SCAN", "program": "dft", "energy_above_hull_meV_per_atom": 0, "magnetic_order": "none"}, "notes_on_the_results": {"notes": ["The Born charges, as means over directions and each element's atoms, are 4.19 for La, 2.93 for Si, 1.59 for C, −2.13 for O and −2.19 for N. A line's dipole needn't follow from the mean Born charges, since their principal values run from −0.13 to 4.95 for C, from −2.85 to −1.53 for O and from −3.73 to −1.23 for N."]}, "run_times": {"this_property": ["r²SCAN DFPT Γ-point phonons, permittivity and Born charges with their ground state (40 atoms, 18 k-points, further k-points of its own for the field's response): 3.2 min on 16 vCPUs (Intel Xeon)."]}}